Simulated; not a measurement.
{"formula": "Li2YScSe4", "space_group": "P2/m", "property": "relaxed structure and formation energy", "method": {"name": "r²SCAN", "program": "dft", "known_error": "On compounds other than oxides and halides in our tests, it missed measured formation enthalpies by 0.06 eV per atom and volumes by 1.6% on average. Its competing phases and elements may have used any of our builds. Put on one zero, their energies agreed within 0.13 meV per atom in nine of ten, but about one magnetic run in fifty ended in another state."}, "notes": ["A learned potential took the relaxation's first steps, and DFT finished it. No distortion of lower symmetry was looked for, except any that an order of spins or orbitals brings, so the crystal may be unstable against one.", "The hull is built from a list of measured and predicted phases of these elements, in the same method. Most of those were relaxed by a learned potential and then loosely by DFT, which in a few left the potential's cell as it was.", "In our tests the cohesive energies of 22 transition metals missed by 0.4 eV per atom on average, and a compound carries its elements' errors in proportion.", "A label such as Li1 counts that element's sites, in the structure's order.", "Our list of phases has no other structure of this formula, so none was compared.", "The gap in r²SCAN is typically 20 to 30% too narrow, by our tests."], "structure": {"cell": {"a": 6.841, "b": 3.963, "c": 6.867, "beta": 109.51}, "sites": [["Li", "1a", 0, 0, 0], ["Li", "1f", 0, 0.5, 0.5], ["Y", "1e", 0.5, 0.5, 0], ["Sc", "1g", 0.5, 0, 0.5], ["Se", "2m", 0.2506, 0, 0.7391], ["Se", "2n", 0.2568, 0.5, 0.263]], "relaxed_in": "r²SCAN", "before_relaxation": {"source": "a calculated one from the Alexandria database", "space_group": "P2/m", "cell": {"a": 6.85, "b": 3.974, "c": 6.88, "beta": 109.52}, "sites": [["Li", "1a", 0, 0, 0], ["Li", "1f", 0, 0.5, 0.5], ["Y", "1e", 0.5, 0.5, 0], ["Sc", "1g", 0.5, 0, 0.5], ["Se", "2m", 0.2486, 0, 0.7384], ["Se", "2n", 0.255, 0.5, 0.2627]]}}, "values": {"formation_energy_eV_per_atom": -1.885, "energy_above_hull_meV_per_atom": 10, "cohesive_energy_eV_per_atom": 4.56, "band_gap_eV": 1.7, "gap_is_direct": false, "least_direct_gap_eV": 1.72, "density_g_per_cm3": 4.39, "volume_Å3_per_atom": 21.94, "magnetic_order": "none", "dimensions_of_bonding": 3, "is_polar": false, "nearest_neighbours_Å": {"Sc–Se": 2.73, "Li–Se": 2.76, "Y–Se": 2.83}, "neighbours": {"Li1": "6 Se at 2.86 Å [LiSe₆ octahedron]", "Li2": "6 Se (2 at 2.76 and 4 at 2.77 Å) [LiSe₆ octahedron]", "Y": "6 Se (4 at 2.83 and 2 at 2.84 Å) [YSe₆ octahedron]", "Sc": "6 Se (2 at 2.73 and 4 at 2.75 Å) [ScSe₆ octahedron]", "Se1": "1 Sc at 2.73 Å, 3 Li (2 at 2.77 and 1 at 2.86 Å) and 2 Y at 2.83 Å", "Se2": "2 Sc at 2.75 Å, 3 Li (1 at 2.76 and 2 at 2.86 Å) and 1 Y at 2.84 Å"}, "shortest_distances_of_other_pairs_Å": {"Li–Y": 3.95, "Li–Sc": 3.95, "Li–Li": 3.96, "Y–Y": 3.96, "Sc–Sc": 3.96, "Y–Sc": 3.96}, "lowest_mixture_of_other_formulas": [{"formula": "LiScSe2", "space_group": "R-3m", "share_of_atoms": 0.5, "formation_energy_eV_per_atom": -1.831, "structure_is_by_analogy": true}, {"formula": "LiYSe2", "space_group": "R-3m", "share_of_atoms": 0.5, "formation_energy_eV_per_atom": -1.961, "structure_is_from": "the Materials Project"}], "energy_above_that_mixture_meV_per_atom": 10}, "notes_on_the_results": {"notes": ["Through its 6 Se, Li1 shares edges with 6 Li, 4 Y and 2 Sc, and corners with 6 Sc. Through its 6 Se, Li2 shares edges with 6 Li, 2 Y and 4 Sc, and corners with 6 Y. Through its 6 Se, Y shares edges with 6 Li, 2 Y and 4 Sc, and corners with 6 Li. Through its 6 Se, Sc shares edges with 6 Li, 4 Y and 2 Sc, and corners with 6 Li.", "The formation energy is relative to bcc Li, hcp Y (ferromagnetic in r²SCAN, unlike the real metal; the moments lower that metal by about 40 meV per Y atom), hcp Sc (ferromagnetic in r²SCAN, unlike the real metal; the moments lower that metal by about 40 meV per Sc atom) and trigonal Se.", "No moments survive from a start with parallel spins.", "The band gap is indirect, from a point near k = (0, 0.09, 0) to the zone-boundary point k = (0.5, 0.5, −0.5). The least direct gap lies at Γ. Here k is in the reciprocal axes of the conventional cell."]}, "run_times": {"relaxation_and_ground_state": ["The learned potential PET-MAD, first guess at the structure, which DFT may not use (8 atoms): 6 s on 4 vCPUs (AMD EPYC).", "r²SCAN single point, 2 runs (8 atoms): 10 s (54 k-points, spin-polarised) and 13 s (240 k-points) on 4 vCPUs (Intel Xeon).", "r²SCAN relaxation (8 atoms, 54 k-points, 5 steps): 13 s on 4 vCPUs (Intel Xeon).", "r²SCAN single point with band energies, 4 runs (8 atoms, 54 k-points): from 6 s (bands at 8 k-points) to 15 s (bands at 115 k-points) on 4 vCPUs (Intel Xeon), summing to 34 s.", "Together these used 5.1 vCPU-minutes."]}}